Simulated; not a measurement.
{"formula": "K2WF6", "space_group": "C2/m", "property": "a calculation that gave no result", "of": {"calculation": "magnetocrystalline anisotropy", "settings": {"functional": "r2SCAN", "self-consistent": false}}, "method": {"name": "magnetocrystalline anisotropy, for the crystal as relaxed in r²SCAN+U (U = 3 eV on W)", "program": "dft"}, "notes": ["The remaining notes are on the crystal's structure and ground state.", "The gap in r²SCAN+U may be too narrow, but a U on Mo or W can also open a gap in a crystal that is really a metal.", "The magnetic orders were compared without spin–orbit coupling, which is strong on W, and can change which is lowest.", "r²SCAN+U can choose the wrong magnetic order, or give one to a crystal that really has none.", "With a U, an order of the d orbitals can distort a crystal far more than it really does."], "caution": "The crystal's structure or ground state is in some doubt; see the notes after the results.", "structure": {"cell": {"a": 10.53, "b": 5.781, "c": 4.458, "beta": 90.06}, "sites": [["K", "4i", 0.3279, 0, 0.7083], ["W", "2a", 0, 0, 0], ["F", "4i", 0.1682, 0, 0.2206], ["F", "8j", 0.0814, 0.2451, 0.7664]], "relaxed_in": "r²SCAN+U (U = 3 eV on W)", "starting_structure": "a calculated one, made by putting other elements into a structure from the Materials Project or the Crystallography Open Database and relaxing it with the learned potential PET-OMat"}, "ground_state": {"method": "r²SCAN+U", "program": "dft", "energy_above_hull_meV_per_atom": 0, "magnetic_order": "antiferromagnetic"}, "notes_on_the_results": {"notes": ["The anisotropy is not settled, since second variation couldn't be solved, and self-consistent runs alone aren't made for an order of so low a symmetry. The finest k-mesh has 75 points, with a smearing of 0.05 eV.", "The remaining notes are on the crystal's structure and ground state.", "The crystal's relaxation began in space group P-3m1 with 9 atoms in the primitive cell, and didn't keep that symmetry.", "The lowest calculated mixture of competing phases rests on the fitted energy of W, with which that metal's compounds are usually off by 0.1 eV for each of its atoms, and seldom by over 0.3. Alloys and other metal-rich compounds of W are left out in r²SCAN+U, and one of them might lower the mixture."]}, "run_times": {"this_calculation": ["r²SCAN single point with force-theorem magnetic anisotropy, stopped by an error (18 atoms, 36 k-points, spin-polarised): 29 s on 16 vCPUs (Intel Xeon).", "r²SCAN single point (18 atoms, 36 k-points, spin-polarised): 45 s on 4 vCPUs (Intel Xeon).", "r²SCAN single point (18 atoms, 75 k-points, spin-polarised): 11 s on 16 vCPUs (AMD EPYC).", "pymatgen, Ewald sums of magnetic dipoles: 1 s on 4 vCPUs (AMD EPYC).", "Together these used 14 vCPU-minutes."]}}